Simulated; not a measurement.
{"formula": "CsK2OI", "space_group": "P4/mmm", "property": "relaxed structure and formation energy", "method": {"name": "r²SCAN+rVV10", "program": "dft"}, "notes": ["A learned potential took the relaxation's first steps, and DFT finished it. No distortion of lower symmetry was looked for, except any that an order of spins or orbitals brings, so the crystal may be unstable against one.", "The values with spin–orbit coupling rest on a further run, with no atom moved. All the others leave it out.", "The hull is built from a list of measured and predicted phases of these elements, in the same method. Most of those were relaxed by a learned potential and then loosely by DFT, which in a few left the potential's cell as it was.", "The formation energy is relative to bcc Cs, bcc K, O₂ molecules and solid I₂.", "Our list of phases has no other structure of this formula, so none was compared."], "caution": "Some of these results are doubtful; see the notes after them.", "values": {"formation_energy_eV_per_atom": -1.407, "energy_above_hull_meV_per_atom": 55, "cohesive_energy_eV_per_atom": 2.79, "band_gap_eV": 0.84, "gap_is_direct": true, "least_direct_gap_eV": 0.84, "density_g_per_cm3": 3.58, "volume_Å3_per_atom": 32.85, "magnetic_order": "none", "formation_energy_with_spin_orbit_eV_per_atom": -1.402, "band_gap_with_spin_orbit_eV": 0.85, "least_direct_gap_with_spin_orbit_eV": 0.85, "dimensions_of_bonding": 3, "is_polar": false, "nearest_neighbours_Å": {"K–O": 2.68, "Cs–O": 2.87, "Cs–I": 3.78}, "neighbours": {"Cs": "2 O at 2.87 Å (180° apart) and 4 I at 3.78 Å [CsO₂I₄ octahedron]", "K": "2 O at 2.68 Å (180° apart), 4 K at 3.78 Å, 4 Cs at 3.92 Å and 4 I at 3.92 Å [KO₂I₄ octahedron, angles 86 to 94°]", "O": "4 K at 2.68 Å and 2 Cs at 2.87 Å", "I": "4 Cs at 3.78 Å and 8 K at 3.92 Å"}, "lowest_mixture_of_other_formulas": [{"formula": "K3OI", "space_group": "Pm-3m", "share_of_atoms": 0.667, "formation_energy_eV_per_atom": -1.441, "structure_is_from": "the Materials Project"}, {"formula": "Cs3OI", "space_group": "P6_3/mmc", "share_of_atoms": 0.333, "formation_energy_eV_per_atom": -1.504, "structure_is_from": "the Materials Project"}], "energy_above_that_mixture_meV_per_atom": 55}, "structure": {"cell": {"a": 5.35, "c": 5.738}, "sites": [["Cs", "1a", 0, 0, 0], ["K", "2e", 0, 0.5, 0.5], ["O", "1b", 0, 0, 0.5], ["I", "1c", 0.5, 0.5, 0]], "relaxed_in": "r²SCAN+rVV10", "before_relaxation": {"source": "a calculated one from the Alexandria database", "space_group": "P4/mmm", "cell": {"a": 5.456, "c": 5.94}, "sites": [["Cs", "1a", 0, 0, 0], ["K", "2e", 0, 0.5, 0.5], ["O", "1b", 0, 0, 0.5], ["I", "1c", 0.5, 0.5, 0]]}}, "notes_on_the_results": {"notes": ["No moments survive from a start with parallel spins.", "The band gap is direct, at Γ.", "At its size, the gap in r²SCAN+rVV10 is typically 20 to 40% too narrow, by our tests, and can be under half the real one."], "on_the_method": {"known_error": "On compounds with a large volume per atom in our tests, it missed measured formation enthalpies by 0.06 eV per atom and volumes by 1.7% on average. Its competing phases and elements may have used any of our builds. Put on one zero, their energies agreed within 0.13 meV per atom in nine of ten, but about one magnetic run in fifty ended in another state."}}, "run_times": {"relaxation_and_ground_state": ["The learned potential PET-MAD, first guess at the structure, which DFT may not use (5 atoms): 11 s on 4 vCPUs (AMD EPYC).", "r²SCAN+rVV10 single point, 3 runs (5 atoms): from 9 s (54 k-points, spin-polarised) to 16 s (250 k-points) on 4 vCPUs (Intel Xeon), summing to 35 s.", "r²SCAN+rVV10 relaxation (5 atoms, 108 k-points, 5 steps): 12 s on 4 vCPUs (Intel Xeon).", "r²SCAN+rVV10 single point with band energies, 2 runs (5 atoms, 128 k-points): 6 s (bands at 3 k-points) and 13 s (bands at 98 k-points) on 4 vCPUs (Intel Xeon).", "r²SCAN+rVV10+SOC single point with band energies (5 atoms, 5×5×5 k-mesh, bands at 9 k-points): 11 s on 4 vCPUs (Intel Xeon).", "Together these used 5.9 vCPU-minutes."]}}